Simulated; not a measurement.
{"formula": "Fe2Ni9Zn", "space_group": "P4/mmm", "property": "orbital make-up of the electronic states", "method": {"name": "r²SCAN, with Löwdin's projections of the states", "program": "our DFT code", "known_error": "In our tests on 61 crystals, our DFT code and VASP agreed within 0.05 eV on a centre and 1 point on a share nine times in ten, but another choice of orbitals often changes a share by 10 to 60% of itself, and typically moves a centre by 0.1 eV, or by 0.3 for an early metal's d and 0.7 for a metal's p."}, "notes": ["Our DFT code projects the states on free atoms' orbitals, made orthogonal by Löwdin's method, and our own script averages over energy, so counts and shares are approximate.", "A shell's centre is the mean energy of the middle 80% of its filled states, over all its element's atoms, and its marks are the means around their 10% and 90% points. Its count includes its share of the bonds, so a formally empty shell has one too.", "In our tests against measurement (in arXiv:1505.05245 and arXiv:2007.11150), r²SCAN put the d states of Zn and Cd 1.6 to 3.2 eV too high.", "Energies are from the Fermi level, and states are counted down to −12 eV, or −17 for Zn 3d. A shell may have gaps between its marks, so its centre is a mean and needn't be a level. Weight in a distant band can pull a mark far out, and the centre too.", "Densities of states are of both spins, and are converged to about 5%, except beside narrow peaks and in dips. Those at the Fermi level are averaged over about 0.1 eV, so beside a steep edge they take in its tail.", "The rest of the states lies in shells that aren't named, such as most elements' outer s, or in no orbital, as between the atoms. Most metals' empty p shells aren't projected on, so their neighbours' counts and shares take in part of that weight.", "The remaining notes are on the crystal's structure and ground state.", "r²SCAN can give a metal moments that are too large, or that the real one lacks, and can choose the wrong order."], "structure": {"cell": {"a": 3.524, "c": 10.518}, "sites": [["Fe", "2g", 0, 0, 0.3318], ["Ni", "1c", 0.5, 0.5, 0], ["Ni", "2e", 0, 0.5, 0.5], ["Ni", "2h", 0.5, 0.5, 0.3348], ["Ni", "4i", 0, 0.5, 0.1698], ["Zn", "1a", 0, 0, 0]], "relaxed_in": "r²SCAN", "starting_structure": "a calculated one from the Alexandria database"}, "values": {"filled_shells": {"Fe 3d": {"electrons_per_atom": 6.6, "centre_eV": -3.65, "lower_mark_eV": -5.4, "upper_mark_eV": -1.3}, "Ni 3d": {"electrons_per_atom": 8.8, "centre_eV": -2.25, "lower_mark_eV": -4.2, "upper_mark_eV": -0.9}, "Zn 3d": {"electrons_per_atom": 10.0, "centre_eV": -7.32, "lower_mark_eV": -7.5, "upper_mark_eV": -6.5}}, "states_at_the_fermi_level_per_eV_per_atom": 0.46, "mean_states_per_eV_per_atom_in_ranges_from_the_fermi_level": {"−1.5 to 0 eV": 1.58, "−0.3 to 0 eV": 0.52, "0 to 0.3 eV": 0.58, "0 to 1.5 eV": 0.78}, "shares_at_the_fermi_level_percent": {"Ni 3d": 72, "Fe 3d": 7, "the rest": 21}, "states_at_the_fermi_level_per_eV_per_atom_of_its_element": {"Fe 3d": 0.19, "Ni 3d": 0.45, "Zn 3d": 0.013}}, "ground_state": {"method": "r²SCAN", "program": "our DFT code", "energy_above_hull_meV_per_atom": 0, "magnetic_order": "ferromagnetic"}, "notes_on_the_results": {"notes": ["Within 1.5 eV of the Fermi level the density of states, per eV and atom and averaged over about 0.1 eV, is highest (3.17) at −1.35 eV. Within 1.5 eV of the Fermi level it is lowest (0.46) at the Fermi level."]}, "run_times": {"this_property": ["Our DFT code, r²SCAN single point with density of states (12 atoms, 400 k-points, 2,527-point k-mesh for the density of states, spin-polarised): 74 s on 16 vCPUs (AMD EPYC)."]}}